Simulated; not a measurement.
{"material": "amorphous Y₈₄Hf₉Ti₇ oxide", "family": "amorphous high-κ oxides", "design": {"base": "Y", "second": "Ti", "second_percent": 7, "third": "Hf", "third_percent": 9, "fourth": null, "fourth_percent": 0, "nitrogen": 0}, "nominal_atomic_percent": {"Hf": 3.49, "O": 61.24, "Ti": 2.71, "Y": 32.56}, "method": "One cell of this glass, which learned potentials quenched from the melt and DFT then relaxed. One cell's values scatter about the glass's. Springs kept the hot anions from pairing. So fast a quench leaves more disorder than a real glass has, and the composition may really crystallise or unmix. VASP then calculated the cells in r²SCAN+rVV10 at one k-point, without spin. A cell counts as relaxed if no force is over 0.15 eV/Å. A learned potential proposes how the ions follow a strain or a field, and directions in which it slides are pinned. That can leave one cell's modulus a fifth too high. The moduli are Voigt's averages, an upper bound. Neighbours are counted within 1.32 times the cation's usual distance to its three nearest anions, and their means are over the cations. The mean bond length averages each kind of bond's median. The formation energy is from the elements' crystals and molecules, whose runs had their own cutoff and k-meshes, with no correction. The electrons' responses are plain r²SCAN's. The spectrum is of independent electrons on a finer mesh, with the empty bands raised by HSE06's shift. Tauc's line is fitted where α is 30,000 to 200,000 per cm, and no gap is given where it ends well below the cells' lowest transitions. The index is at 633 nm, from ε∞ in a finite field, with that spectrum's dispersion.", "check_against_measurements": {"summary": "Against measurements on dense films and bulk glasses of oxides and oxynitrides, this method's mean error, and its root-mean-square error in a change, were: density 1% low and 5% (45 cases); Young's modulus 18% low and 21% (29 cases); index 1% high and 3% (34 cases); dielectric constant κ 3% low and 37% (76 cases); Tauc gap 13% low and 23% (31 cases, and 1 with no value). Over amorphous materials of all sorts, they were 1% high and 2% for 50 bond lengths, and 1% high and 13% for 53 coordination numbers. No formation energy or thermal conductivity was compared.", "properties": {"density": {"bar": "met", "least_change_taken_as_resolved": "12%"}, "Young's modulus": {"bar": "missed, with an error in a change of 21% (23% among films), against a bar of 11% and 64% for predicting no change", "least_change_taken_as_resolved": "26%"}, "refractive index": {"bar": "missed, with an error in a change of 4.1% among films, against a bar of 3.5% and 19% for predicting no change", "least_change_taken_as_resolved": "7%"}, "dielectric constant κ": {"bar": "missed, with an error in a change of 37% (45% among films), against a bar of 15% and 90% for predicting no change", "least_change_taken_as_resolved": "57%"}, "Tauc gap": {"bar": "missed, with an error in a change of 23%, against a bar of 9% and 39% for predicting no change", "least_change_taken_as_resolved": "26%"}, "mean bond length": {"bar": "missed, with an error in a change of 2.7% among films, against a bar of 2% and 22% for predicting no change", "least_change_taken_as_resolved": "4%"}, "mean coordination number": {"bar": "missed, with an error in a change of 13% (15% among films), against a bar of 10% and 69% for predicting no change", "least_change_taken_as_resolved": "17%"}}}, "atoms_in_the_cell": {"Hf": 3, "O": 60, "Ti": 3, "Y": 32}, "density_g_per_cm3": 5.389, "youngs_modulus_gpa": 128.456, "mean_coordination": 6.132, "mean_bond_length_angstrom": 2.241, "formation_energy_ev_per_atom": -3.819, "static_dielectric_constant": 19.323, "refractive_index": 2.012, "tauc_gap_ev": 4.648, "bulk_modulus_gpa": 108.415, "shear_modulus_gpa": 49.311, "electronic_dielectric_constant": 3.927, "hse06_gap_between_levels_at_gamma_ev": 4.634, "failures": [], "structure_from_the_learned_potential": {"cubic_cell_side_angstrom": 11.144, "positions_angstrom": {"Hf": [[0.059, 3.476, 5.082], [10.028, 7.375, 0.852], [8.815, 2.915, 8.031]], "O": [[3.238, 2.402, 7.384], [1.5, 3.133, 0.67], [5.47, 0.842, 0.79], [8.368, 9.983, 9.494], [8.254, 8.253, 4.118], [10.035, 3.748, 6.695], [2.971, 0.708, 9.713], [9.083, 6.71, 6.598], [2.84, 9.232, 2.097], [3.193, 8.549, 10.41], [8.821, 6.083, 1.892], [3.023, 5.906, 0.455], [9.629, 2.434, 4.277], [5.589, 10.064, 9.413], [8.475, 10.944, 4.158], [2.913, 6.83, 8.053], [5.694, 9.059, 1.73], [7.149, 4.331, 7.748], [3.281, 5.558, 3.641], [10.813, 2.261, 9.395], [4.68, 5.11, 6.529], [8.435, 8.704, 1.263], [0.019, 9.479, 5.676], [2.798, 8.513, 5.325], [1.593, 4.396, 6.277], [7.416, 1.979, 6.555], [8.983, 7.061, 10.276], [5.94, 10.752, 4.323], [8.187, 9.77, 6.591], [5.056, 2.632, 4.875], [5.434, 6.069, 1.862], [0.382, 8.468, 0.039], [0.819, 1.59, 6.001], [5.23, 0.532, 7.287], [0.65, 10.577, 8.928], [7.006, 2.948, 2.746], [5.364, 6.571, 10.431], [4.179, 3.855, 9.93], [3.145, 0.039, 4.374], [10.847, 8.35, 2.799], [9.529, 0.907, 7.636], [0.279, 5.83, 0.753], [7.098, 5.498, 4.158], [1.116, 4.909, 9.196], [4.174, 3.735, 1.589], [11.039, 0.04, 0.716], [0.003, 7.58, 8.525], [9.33, 4.517, 9.211], [10.643, 5.109, 4.038], [6.84, 7.286, 8.247], [0.093, 0.079, 3.511], [5.948, 8.355, 5.641], [6.583, 4.248, 0.024], [9.632, 2.985, 1.224], [7.821, 1.766, 9.536], [3.432, 9.715, 7.746], [2.569, 0.674, 1.484], [8.348, 0.304, 0.858], [0.769, 6.901, 5.98], [1.52, 3.023, 3.621]], "Ti": [[7.348, 9.51, 4.999], [4.862, 4.954, 0.216], [4.239, 11.019, 8.674]], "Y": [[1.959, 4.816, 2.056], [7.14, 7.256, 2.494], [8.87, 4.201, 2.947], [4.384, 10.843, 2.426], [4.373, 9.923, 5.702], [6.949, 10.006, 0.155], [9.594, 10.265, 2.324], [10.827, 3.985, 10.744], [0.533, 1.671, 2.049], [7.328, 2.234, 0.628], [8.985, 8.207, 8.35], [4.045, 7.71, 1.162], [1.461, 9.56, 3.804], [5.259, 4.448, 3.424], [1.732, 10.183, 11.113], [1.542, 6.905, 10.175], [10.939, 5.59, 7.523], [4.709, 7.881, 8.835], [7.148, 1.577, 4.404], [7.384, 0.126, 7.982], [3.508, 2.155, 0.22], [2.847, 6.281, 5.589], [1.184, 1.398, 8.176], [9.851, 0.372, 10.05], [10.16, 0.273, 5.563], [5.493, 2.996, 7.018], [2.983, 4.521, 8.185], [7.438, 5.619, 9.665], [6.916, 6.188, 6.292], [1.313, 8.74, 7.259], [2.857, 2.075, 5.146], [10.225, 7.259, 4.686]]}}, "structure_relaxed_by_dft": {"cubic_cell_side_angstrom": 11.138, "positions_angstrom": {"Hf": [[0.067, 3.459, 5.075], [10.038, 7.38, 0.871], [8.813, 2.909, 8.037]], "O": [[3.237, 2.392, 7.391], [1.502, 3.122, 0.648], [5.467, 0.844, 0.784], [8.357, 9.972, 9.498], [8.251, 8.253, 4.115], [10.068, 3.703, 6.714], [2.962, 0.712, 9.702], [9.079, 6.695, 6.602], [2.836, 9.234, 2.096], [3.19, 8.535, 10.408], [8.821, 6.085, 1.905], [3.029, 5.89, 0.442], [9.606, 2.438, 4.291], [5.571, 10.066, 9.401], [8.462, 10.944, 4.159], [2.899, 6.838, 8.047], [5.682, 9.049, 1.728], [7.155, 4.335, 7.746], [3.285, 5.582, 3.622], [10.78, 2.254, 9.4], [4.68, 5.118, 6.54], [8.427, 8.702, 1.257], [11.134, 9.459, 5.665], [2.785, 8.51, 5.316], [1.612, 4.382, 6.259], [7.427, 1.979, 6.557], [8.985, 7.06, 10.281], [5.934, 10.743, 4.313], [8.178, 9.761, 6.59], [5.059, 2.645, 4.881], [5.448, 6.057, 1.842], [0.388, 8.462, 0.033], [0.822, 1.584, 5.99], [5.234, 0.541, 7.266], [0.648, 10.575, 8.935], [6.996, 2.958, 2.745], [5.357, 6.568, 10.415], [4.196, 3.84, 9.911], [3.143, 0.045, 4.373], [10.836, 8.345, 2.789], [9.53, 0.893, 7.641], [0.289, 5.825, 0.758], [7.092, 5.504, 4.156], [1.117, 4.89, 9.189], [4.164, 3.734, 1.589], [11.034, 0.023, 0.728], [0.009, 7.567, 8.52], [9.332, 4.529, 9.196], [10.629, 5.106, 4.059], [6.843, 7.302, 8.251], [0.083, 0.087, 3.513], [5.937, 8.345, 5.633], [6.589, 4.244, 0.021], [9.629, 2.984, 1.229], [7.802, 1.762, 9.529], [3.41, 9.729, 7.734], [2.568, 0.673, 1.48], [8.339, 0.302, 0.861], [0.766, 6.89, 5.978], [1.526, 3.017, 3.608]], "Ti": [[7.346, 9.508, 4.997], [4.871, 4.954, 0.206], [4.23, 11.035, 8.656]], "Y": [[1.973, 4.795, 2.042], [7.137, 7.262, 2.493], [8.859, 4.206, 2.958], [4.384, 10.838, 2.426], [4.369, 9.914, 5.694], [6.934, 10.003, 0.153], [9.577, 10.267, 2.328], [10.819, 3.986, 10.741], [0.543, 1.664, 2.035], [7.334, 2.237, 0.631], [8.99, 8.204, 8.354], [4.033, 7.695, 1.172], [1.453, 9.561, 3.796], [5.259, 4.446, 3.413], [1.739, 10.178, 11.096], [1.54, 6.896, 10.166], [10.921, 5.575, 7.519], [4.706, 7.887, 8.826], [7.143, 1.584, 4.407], [7.38, 0.123, 7.984], [3.52, 2.153, 0.213], [2.849, 6.277, 5.585], [1.163, 1.406, 8.168], [9.848, 0.354, 10.054], [10.149, 0.274, 5.563], [5.498, 3.001, 7.032], [2.985, 4.521, 8.183], [7.44, 5.623, 9.663], [6.902, 6.199, 6.295], [1.311, 8.727, 7.246], [2.864, 2.086, 5.149], [10.214, 7.256, 4.689]]}}, "run_times": ["melt and quench on the learned potential PET-MAD-S 1.6 (with VASP's single points, to correct its pressure), 6 runs (98 to 101 atoms): 6,590 to 10,818 s each on 4 vCPUs (AMD EPYC).", "r²SCAN+rVV10 relaxation in VASP, 6 runs (98 to 101 atoms): 513 to 760 s each on 16 vCPUs (AMD EPYC).", "r²SCAN response to a field in VASP, 4 runs (98 to 101 atoms): 2,272 to 2,781 s each on 16 vCPUs (AMD EPYC).", "r²SCAN+rVV10 force constants in VASP, 4 runs (98 to 101 atoms): 528 to 868 s each on 16 vCPUs (AMD EPYC, Intel Xeon).", "r²SCAN+rVV10 elastic constants in VASP, 6 runs (98 to 101 atoms): 1,281 to 1,964 s each on 16 vCPUs (AMD EPYC, Intel Xeon).", "HSE06 levels in VASP, 4 runs (98 to 101 atoms): 434 to 842 s each on 16 vCPUs (AMD EPYC, Intel Xeon).", "r²SCAN optical spectrum in VASP, 4 runs (98 to 101 atoms): 1,070 to 1,776 s each on 16 vCPUs (AMD EPYC)."]}